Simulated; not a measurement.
{"formula": "Mg5CoO6", "space_group": "C2/m", "property": "lattice thermal conductivity", "of": {"temperature_K": 300}, "method": {"name": "the phonons' Boltzmann equation with three-phonon, four-phonon and isotope scattering but none by spins, and wave-like tunnelling between branches, on forces from r²SCAN+U", "program": "The DFT code, phono3py 4.13 and FourPhonon 1.3, with our own scripts for the force constants", "known_error": "In our test of r²SCAN near 300 K on 44 crystals that are bonded in three dimensions, it lay typically 13% above single crystals' measured values and 50% above polycrystals', and one in ten was off by a factor of 2. None of those was a metal or a magnet, or held hydrogen."}, "notes": ["The conductivity is a mean over directions, for the perfect lattice as it is at 0 K, whether or not that survives to this temperature.", "The force constants were fitted to the forces in 58 randomly displaced supercells, with Born charges found by perturbation theory with PBEsol+U, on the crystal as relaxed in that, with a U of 3.32 eV on Co.", "The forces are those of the antiferromagnetic state that was calculated, at 0 K. Heat that the spins carry is left out, and so is their scattering of phonons. That scattering would lower the lattice's part, above all where the spins are disordered. In our test at 300 K, MnF₂, MnO and MnTe, and NiO and Fe₂O₃ with a U, came out at 0.7 to 1.4 times their measured conductivities, but Cr₂O₃ at 3.4 times.", "The strongest bonds set the cubic forces' share, which says little of a loosely held atom.", "The carriers' medians are weighted by the heat that each mode carries, and that of the free path needn't be the product of the other two. These medians follow whichever modes still carry the heat, so more scattering can raise them.", "Branches are counted from the lowest at each wavevector.", "The phonons' mesh has 810 wavevectors, and a listed mode's share of the heat is that of all its equivalent wavevectors together. The modes nearest Γ also stand for the longer waves that the mesh misses, so their shares, and those of the lowest frequencies, depend on the mesh.", "Tunnelling between branches is in the conductivity, and is left out of the shares of the heat and of the medians.", "This cell is nearly made up of copies of a smaller one, whose branches it folds together, so tunnelling's share isn't settled. In our test, on structures that a learned potential relaxed and with its forces, practically pure MgO, Si and AlN in cells of 16 to 64 atoms got 11 to 25% less conductivity than in their own cells, and up to 22% of it counted as tunnelling, against under 1%.", "The crystal is taken as perfectly ordered, and any mixing of its elements on one kind of site, as in a solid solution, would usually lower the conductivity, and greatly if their masses differ widely.", "An element's sites are numbered in the order in which the structure lists them.", "The heat capacity and the diffusivity too are the vibrations' alone.", "Wavevectors q are in the reciprocal axes of the conventional cell.", "The remaining notes are on the crystal's structure and ground state.", "In our tests on oxides, the gap in r²SCAN with a U missed measured ones by 0.5 eV on average, and was about as often too wide as too narrow.", "r²SCAN+U can choose the wrong magnetic order, or give one to a crystal that really has none."], "structure": {"cell": {"a": 5.159, "b": 8.944, "c": 5.165, "beta": 109.53}, "sites": [["Mg", "2a", 0, 0, 0], ["Mg", "4g", 0, 0.3346, 0], ["Mg", "4h", 0, 0.1674, 0.5], ["Co", "2d", 0, 0.5, 0.5], ["O", "4i", 0.2467, 0, 0.7537], ["O", "8j", 0.2473, 0.1688, 0.2478]], "relaxed_in": "r²SCAN+U (U = 2.3 eV on Co)", "starting_structure": "a calculated one from the Alexandria database"}, "values": {"conductivity_W_per_m_K": 24, "conductivity_by_axis_W_per_m_K": {"a": 25, "b": 23, "c": 25}, "principal_conductivities_W_per_m_K": [23, 23, 26], "isotopically_pure_conductivity_W_per_m_K": 25, "conductivity_in_100_nm_grains_W_per_m_K": 13, "conductivity_by_axis_within_one_100_nm_grain_W_per_m_K": {"a": 14, "b": 12, "c": 13}, "frequency_below_which_heat_is_carried_in_100_nm_grains_cm-1": {"50%": 174, "90%": 416}, "percent_of_heat_by_the_lowest_three_branches_in_100_nm_grains": 55, "lattice_thermal_diffusivity_mm2_per_s": 7.2, "isochoric_heat_capacity_MJ_per_m3_K": 3.33, "heat_carriers": {"median_free_path_nm": 76, "median_speed_km_per_s": 5.4, "median_lifetime_ps": 13, "percent_of_heat_capacity_that_carries_half_the_heat": 0.57}, "frequency_below_which_heat_is_carried_cm-1": {"50%": 107, "90%": 353}, "percent_of_heat_by_frequency_cm-1": {"0 to 50": 7, "50 to 100": 40, "100 to 150": 19, "150 to 200": 9, "200 to 250": 2, "250 to 300": 5, "300 to 350": 7, "350 to 400": 4, "400 to 450": 3, "over 450": 4}, "percent_of_heat_by_branch": {"1": 14, "2": 41, "3": 19, "4": 1, "5": 1, "6": 2, "7 to 36": 22}, "modes_that_carry_the_most_heat": [{"branch": 2, "at": "q = (0, 1/5, 0)", "equivalent_wavevectors": 2, "frequency_cm-1": 44, "speed_km_per_s": 5.8, "lifetime_ps": 220, "percent_of_heat": 5.6}, {"branch": 2, "at": "q = (1/9, 0, −1/9)", "equivalent_wavevectors": 2, "frequency_cm-1": 52, "speed_km_per_s": 5.8, "lifetime_ps": 160, "percent_of_heat": 4.0}, {"branch": 2, "at": "q = (0, 1/5, 1/9)", "equivalent_wavevectors": 4, "frequency_cm-1": 62, "speed_km_per_s": 5.8, "lifetime_ps": 91, "percent_of_heat": 3.7}, {"branch": 1, "at": "q = (1/9, 0, −1/9)", "equivalent_wavevectors": 2, "frequency_cm-1": 52, "speed_km_per_s": 5.7, "lifetime_ps": 150, "percent_of_heat": 3.6}, {"branch": 2, "at": "q = (1/9, 1/5, 0)", "equivalent_wavevectors": 4, "frequency_cm-1": 62, "speed_km_per_s": 5.7, "lifetime_ps": 89, "percent_of_heat": 3.6}, {"branch": 3, "at": "q = (0, 0, 1/9)", "equivalent_wavevectors": 2, "frequency_cm-1": 71, "speed_km_per_s": 9.2, "lifetime_ps": 55, "percent_of_heat": 3.3}, {"branch": 3, "at": "q = (1/9, 0, 0)", "equivalent_wavevectors": 2, "frequency_cm-1": 71, "speed_km_per_s": 9.2, "lifetime_ps": 49, "percent_of_heat": 2.9}, {"branch": 3, "at": "q = (0, 1/5, 0)", "equivalent_wavevectors": 2, "frequency_cm-1": 68, "speed_km_per_s": 8.9, "lifetime_ps": 35, "percent_of_heat": 2.1}], "heat_capacity_weighted_anharmonic_linewidth_percent_of_frequency": 0.91, "cubic_forces_at_classical_thermal_displacements_percent_of_harmonic": 13, "four_phonon_percent_of_heat_carrying_phonons_scattering": 6, "tunnelling_percent_of_conductivity": null}, "ground_state": {"method": "r²SCAN+U", "program": "dft", "energy_above_hull_meV_per_atom": 2, "magnetic_order": "antiferromagnetic"}, "notes_on_the_results": {"notes": ["The direction of the lowest principal value lies 31° from the normal to a and b.", "The conductivity would be 7% higher without four-phonon scattering, and unchanged in the relaxation-time approximation.", "Our own correction for the longest sound waves, which phono3py's mesh samples poorly, gives 15% of the conductivity.", "The grains' walls are taken to scatter every phonon. The conductivity in grains includes 0.84 W/(m K) of tunnelling, which was calculated again with the walls' scattering added to the modes' widths. The values by axis within one grain include tunnelling.", "Tunnelling isn't calculated again for the mean values without four-phonon scattering and with one isotope of each element, but is held at 0.83 W/(m K).", "By the fitted force constants, the lowest optical mode at Γ is 216 cm⁻¹, with 67% of its kinetic energy on Co and 27% on Mg (20% on Mg2); and the lowest mode of the waves that double the cell, at q = (0, 0, 1/2), is 153 cm⁻¹, moving the atoms mostly along a, with 60% of its kinetic energy on Co, 24% on Mg (24% on Mg3) and 15% on O (10% on O2). A mode can be low because its atoms are heavy, so these shares needn't show which atom is held most loosely.", "A separate calculation of its harmonic spectrum, by frozen waves, found no imaginary mode at its own wavevectors."]}, "run_times": {"this_property": ["Drawing of randomly displaced supercells: 3 s on 4 vCPUs (AMD EPYC).", "r²SCAN+U single point, 62 runs (spin-polarised): from 24 s (72 atoms, 6 k-points) to 4.3 min (96 atoms, 2×2×2 k-mesh) on 16 vCPUs (AMD EPYC), summing to 68 min.", "PBEsol+U single point, 4 runs (24 atoms, spin-polarised): from 11 s (30 k-points, light settings) to 15 s (45 k-points) on 4 vCPUs (AMD EPYC), summing to 53 s.", "PBEsol+U single point (24 atoms, 196 k-points, spin-polarised): 18 s on 16 vCPUs (AMD EPYC).", "PBEsol+U search for the lowest filling of the orbitals, 2 runs (24 atoms, 12 k-points, spin-polarised, light settings): 8 to 50 s each on 4 vCPUs (AMD EPYC).", "PBEsol+U relaxation (24 atoms, 45 k-points, spin-polarised, 5 steps): 12 s on 16 vCPUs (AMD EPYC).", "PBEsol+U single point with band energies, 2 runs (24 atoms, 196 k-points, spin-polarised): 21 s (bands at 15 k-points) and 24 s (bands at 80 k-points) on 16 vCPUs (AMD EPYC).", "PBEsol+U DFPT permittivity and Born charges with their ground state (24 atoms, 75 k-points, further k-points of its own for the field's response, spin-polarised): 2.1 min on 16 vCPUs (AMD EPYC).", "phono3py and FourPhonon, phonon Boltzmann transport with three-phonon scattering and randomly sampled four-phonon processes, after a fit of force constants to given forces (12 atoms, 810 three-phonon q-points): 8.1 min on 16 vCPUs (AMD EPYC).", "Together these used 21 vCPU-hours."]}}